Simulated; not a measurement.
{"formula": "UMnGa5", "space_group": "P4/mmm", "property": "orbital make-up of the electronic states", "method": {"name": "r²SCAN, with Löwdin's projections of the states", "program": "our DFT code", "known_error": "In our tests on 61 crystals, our DFT code and VASP agreed within 0.05 eV on a centre and 1 point on a share nine times in ten, but another choice of orbitals often changes a share by 10 to 60% of itself, and typically moves a centre by 0.1 eV, or by 0.3 for an early metal's d and 0.7 for a metal's p."}, "notes": ["Our DFT code projects the states on free atoms' orbitals, made orthogonal by Löwdin's method, and our own script averages over energy, so counts and shares are approximate.", "A shell's centre is the mean energy of the middle 80% of its filled states, over all its element's atoms, and its marks are the means around their 10% and 90% points. Its count includes its share of the bonds, so a formally empty shell has one too.", "Energies are from the Fermi level, and states are counted down to −12 eV, or −17 for U 6d, Ga 4s and Ga 4p. A shell may have gaps between its marks, so its centre is a mean and needn't be a level. Weight in a distant band can pull a mark far out, and the centre too.", "In reality the 5f states of U are much changed by spin–orbit coupling and by correlation, which are left out, so their figures are only a rough guide.", "Densities of states are of both spins, and are converged to about 5%, except beside narrow peaks and in dips. Those at the Fermi level are averaged over about 0.1 eV, so beside a steep edge they take in its tail.", "The rest of the states lies in shells that aren't named, such as most elements' outer s, or in no orbital, as between the atoms. Most metals' empty p shells aren't projected on, so their neighbours' counts and shares take in part of that weight.", "The d shell of U is wide enough to take in part of the neighbours' states, so its weight in the filled states and at the Fermi level can be too high.", "The remaining notes are on the crystal's structure and ground state.", "A partly filled 5f shell has several states in r²SCAN, and a calculation can end in one that is up to 0.1 eV per atom above the lowest, with another gap and another ranking of the magnetic orders. In our tests, r²SCAN's volumes for metals with moments on uranium ran from 4% too small to 7% too large.", "DFT can miss strong correlation in the 5f bands of uranium, so the real states at the Fermi level may be quite different.", "r²SCAN can give a metal moments that are too large, or that the real one lacks, and can choose the wrong order."], "caution": "The crystal's structure or ground state is in some doubt; see the notes after the results.", "values": {"filled_shells": {"U 6d": {"electrons_per_atom": 3.2, "centre_eV": -3.17, "lower_mark_eV": -7.1, "upper_mark_eV": -0.8}, "U 5f": {"electrons_per_atom": 2.9, "centre_eV": -0.76, "lower_mark_eV": -2.0, "upper_mark_eV": -0.4}, "Mn 3d": {"electrons_per_atom": 5.7, "centre_eV": -2.37, "lower_mark_eV": -4.1, "upper_mark_eV": -0.6}, "Ga 4s": {"electrons_per_atom": 1.1, "centre_eV": -6.13, "lower_mark_eV": -8.9, "upper_mark_eV": -2.6}, "Ga 4p": {"electrons_per_atom": 1.9, "centre_eV": -3.08, "lower_mark_eV": -7.6, "upper_mark_eV": -0.7}}, "states_at_the_fermi_level_per_eV_per_atom": 0.4, "mean_states_per_eV_per_atom_in_ranges_from_the_fermi_level": {"−1.5 to 0 eV": 0.72, "−0.3 to 0 eV": 0.33, "0 to 0.3 eV": 0.41, "0 to 1.5 eV": 0.71}, "shares_at_the_fermi_level_percent": {"Ga 4p": 37, "U 5f": 25, "Mn 3d": 19, "U 6d": 11, "Ga 4s": 5, "the rest": 3}, "states_at_the_fermi_level_per_eV_per_atom_of_its_element": {"U 6d": 0.3, "U 5f": 0.71, "Mn 3d": 0.52, "Ga 4s": 0.028, "Ga 4p": 0.21}}, "structure": {"cell": {"a": 4.321, "c": 6.861}, "sites": [["U", "1a", 0, 0, 0], ["Mn", "1b", 0, 0, 0.5], ["Ga", "1c", 0.5, 0.5, 0], ["Ga", "4i", 0, 0.5, 0.3039]], "relaxed_in": "r²SCAN", "starting_structure": "a calculated one from the Alexandria database"}, "ground_state": {"method": "r²SCAN", "program": "our DFT code", "energy_above_hull_meV_per_atom": 0, "magnetic_order": "antiferromagnetic", "kind_of_order_is_decided_in_this_method": false}, "notes_on_the_results": {"notes": ["Within 1.5 eV of the Fermi level the density of states, per eV and atom and averaged over about 0.1 eV, is highest (1.57) at the upper end of that range. Within 1.5 eV of the Fermi level it is lowest (0.32) at −0.15 eV.", "The remaining notes are on the crystal's structure and ground state.", "The ground state's moments on uranium are the spins alone, without the orbital moments that spin–orbit coupling brings. The real moments on uranium, and their order, may be quite different, and in many such metals they vanish.", "Its orders lie further apart than couplings of spins could put them, mostly by their fillings of the 5f orbitals, so the order is in doubt."]}, "run_times": {"this_property": ["Our DFT code, r²SCAN single point with density of states (14 atoms, 180 k-points, 1,210-point k-mesh for the density of states, spin-polarised): 69 s on 16 vCPUs (Intel Xeon)."]}}